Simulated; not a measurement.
{"formula": "Zr4TaC4", "space_group": "I4/m", "property": "magnetic ground state among collinear orders", "method": {"name": "r²SCAN", "program": "dft", "known_error": "On metals with no moment on V to Ni or in an f shell in our tests, it told rightly whether a magnet has a net moment or is an antiferromagnet in 4 of 7, gave moments to 7 of 18 that have no magnetic order, and made weak magnets' moments several times too large. Its competing phases and elements may have used any of our builds. Put on one zero, their energies agreed within 0.13 meV per atom in nine of ten, but about one magnetic run in fifty ended in another state."}, "notes": ["The moments are spins alone, and a site's is that within a sphere whose radius is about 0.4 of its atom's shortest bond.", "The values leave out spin–orbit coupling."], "caution": "Some of these results are doubtful; see the notes after them.", "values": {"magnetic_order": "antiferromagnetic", "kind_of_order_is_decided_in_this_method": true, "net_moment_μB_per_formula_unit": 0.0, "site_moments_μB": {"Zr": [0.01, -0.01], "Ta": [0.12, -0.12]}, "list_of_orders": [{"order": "spins opposed in half of the Ta–Ta pairs at 5.68 Å", "energy_meV_per_magnetic_atom": -3.9}, {"order": "the ground state's order (spins opposed in all of the Ta–Ta pairs at 5.68 Å)", "energy_meV_per_magnetic_atom": -1.6}, {"order": "parallel spins", "energy_meV_per_magnetic_atom": 0}]}, "structure": {"cell": {"a": 7.302, "c": 4.737}, "sites": [["Zr", "8h", 0.192, 0.3921, 0], ["Ta", "2a", 0, 0, 0], ["C", "8h", 0.0935, 0.7095, 0]], "relaxed_in": "r²SCAN", "starting_structure": "a calculated one from the Alexandria database"}, "ground_state": {"method": "r²SCAN", "program": "dft", "energy_above_hull_meV_per_atom": 73}, "notes_on_the_results": {"notes": ["By their coarse meshes of k-points, the list's energies can be several meV off.", "Spins are parallel out to 4.74 Å, and opposed in all of the Ta–Ta pairs at 5.68 Å and in none at 7.30 Å. Each spin is spread over several atoms or lies between them. The spin density's absolute value adds up to 0.41 μB per formula unit, and the moments within atomic spheres, without their signs, to 0.15. The state that counts as parallel spins has a net moment of 0.34 μB per formula unit. DFT often gives a metal weak moments that the real one lacks, so this one's may not be real.", "This is the lowest state found from eight collinear starts. The list's distances and energies, per Ta, are from rougher runs with fewer k-points, on the structure relaxed from parallel spins. With the full k-points, and relaxed only where that promised a gain, this state lies 2.7 meV per Ta below parallel spins. Relaxing this order promised next to no gain, so its structure is the one to which the parallel start relaxed. Most of the moment lies outside the spheres of the atoms that count as magnetic, so these energies aren't couplings between those atoms' spins. The list leaves out the starts that lost their opposed spins, or that were compared only on other k-points. With the full k-points, the start that is lowest in the list ends 1.8 meV per Ta above this order, before either is relaxed. On the structure relaxed from parallel spins, this order lies 2.7 meV per Ta below them with the full k-points, and 3.4 below them with a finer mesh."]}}